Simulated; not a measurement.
{"formula": "Tl2CuCo3F12", "space_group": "P1", "property": "relaxed structure and formation energy", "method": {"name": "r²SCAN+U (U = 2.3 eV on Co)", "program": "our DFT code", "known_error": "On oxides and halides with a U in our tests, it missed measured formation enthalpies by 0.03 eV per atom and volumes by 1% on average. Its competing phases and elements may have used any of our builds. Put on one zero, their energies agreed within 0.13 meV per atom in nine of ten, but about one magnetic run in fifty ended in another state."}, "notes": ["A learned potential took the relaxation's first steps, and DFT finished it. No distortion of lower symmetry was looked for, except any that an order of spins or orbitals brings, so the crystal may be unstable against one.", "The values with spin–orbit coupling rest on a further run, with no atom moved and the spins started along c. All the others leave it out. In our tests on six compounds, our DFT code and VASP differed by 0.01 eV per atom on average in the coupling's effect on the formation energy.", "The hull is built from a list of measured and predicted phases of these elements, in the same method. Most of those were relaxed by a learned potential and then loosely by DFT, which in a few left the potential's cell as it was.", "The energies of the metals with a U, and of O₂, F₂ and Cl₂, each have a shift that is fitted to measured formation enthalpies.", "In our tests on fluorides of Cr and Co, the method favoured the metal's higher valence by about 0.2 eV per metal atom, which bears on the energy above the hull.", "A label such as Tl1 counts that element's sites, in the structure's order.", "The formation energy is relative to hcp Tl, fcc Cu, Co's fitted energy and F₂'s fitted energy.", "Our list of phases has no other structure of this formula, so none was compared.", "Its gap is called direct or indirect in the zone of the magnetic cell, which is twice as large as the crystal's primitive cell and folds its bands.", "r²SCAN+U can choose the wrong magnetic order, or give one to a crystal that really has none.", "With a U, an order of the d orbitals can distort a crystal far more than it really does."], "caution": "Some of these results are doubtful; see the notes after them.", "structure": {"cell": {"a": 7.175, "b": 7.193, "c": 7.346, "alpha": 91.12, "beta": 118.41, "gamma": 119.23}, "sites": [["Tl", "1a", 0, 0, 0], ["Tl", "1a", 0.4967, 0.7329, 0.2544], ["Cu", "1a", 0.341, 0.487, 0.6644], ["Co", "1a", 0.3446, 0.9933, 0.6651], ["Co", "1a", 0.843, 0.4829, 0.6604], ["Co", "1a", 0.846, 0.4887, 0.1664], ["F", "1a", 0.0808, 0.4175, 0.3095], ["F", "1a", 0.0943, 0.824, 0.7221], ["F", "1a", 0.114, 0.4264, 0.7498], ["F", "1a", 0.1145, 0.8078, 0.3582], ["F", "1a", 0.2132, 0.1764, 0.5849], ["F", "1a", 0.4737, 0.8039, 0.742], ["F", "1a", 0.5815, 0.1791, 0.9715], ["F", "1a", 0.5941, 0.57, 0.6008], ["F", "1a", 0.5966, 0.1564, 0.6103], ["F", "1a", 0.6399, 0.5921, 0.0176], ["F", "1a", 0.7062, 0.4248, 0.3427], ["F", "1a", 0.9851, 0.5815, 0.9834]], "relaxed_in": "r²SCAN+U (U = 2.3 eV on Co)", "before_relaxation": {"source": "a calculated one from the Alexandria database", "space_group": "R-3m", "cell": {"a": 7.346, "c": 17.662}, "sites": [["Tl", "6c", 0, 0, 0.3769], ["Cu", "3a", 0, 0, 0], ["Co", "9d", 0.5, 0, 0.5], ["F", "18h", 0.132, 0.868, 0.1911], ["F", "18h", 0.1332, 0.8668, 0.9396]]}}, "values": {"formation_energy_eV_per_atom": -2.118, "energy_above_hull_meV_per_atom": 51, "band_gap_eV": 0.75, "gap_is_direct": false, "least_direct_gap_eV": 0.78, "density_g_per_cm3": 5.3, "volume_Å3_per_atom": 15.27, "magnetic_order": "antiferromagnetic", "kind_of_order_is_decided_in_this_method": false, "net_moment_μB_per_formula_unit": 0.0, "formation_energy_with_spin_orbit_eV_per_atom": -2.095, "band_gap_with_spin_orbit_eV": 0.75, "dimensions_of_bonding": 3, "is_polar": true, "nearest_neighbours_Å": {"Co–F": 1.84, "Cu–F": 1.88, "Tl–F": 2.75}, "neighbours": {"Tl1 and Tl2": "6 F at 2.75 to 3.20 Å [more F from 3.36 Å]", "Cu": "6 F (4 at 1.88 to 1.93 and 2 at 2.22 Å) [CuF₆ octahedron, uneven bonds, angles 82 to 99°]", "Co1 and Co3": "6 F at 1.84 to 1.98 Å [CoF₆ octahedron, angles 84 to 98°]", "Co2": "6 F at 1.99 to 2.08 Å [CoF₆ octahedron, angles 83 to 99°]", "F1": "1 Co at 1.84 Å, 1 Cu at 2.22 Å (Co–F–Cu 131°) and 1 Tl at 2.97 Å", "F2, F4 and F11": "2 Co at 1.87 to 2.08 Å (136 to 141° apart) and 1 Tl at 2.88 to 3.16 Å", "F3": "1 Cu at 1.88 Å, 1 Co at 1.99 Å (Cu–F–Co 133°) and 1 Tl at 3.20 Å", "F5": "1 Cu at 1.90 Å and 1 Co at 1.92 Å (Cu–F–Co 138°)", "F6": "1 Cu at 1.93 Å, 1 Co at 1.95 Å (Cu–F–Co 138°) and 1 Tl at 2.78 Å", "F7 and F9": "2 Co at 1.86 to 2.02 Å (137 to 143° apart)", "F8": "1 Cu at 1.91 Å, 1 Co at 2.03 Å (Cu–F–Co 134°) and 2 Tl at 2.75 and 3.06 Å", "F10": "1 Co at 1.87 Å, 1 Cu at 2.22 Å (Co–F–Cu 132°) and 2 Tl at 2.78 and 2.87 Å", "F12": "2 Co at 1.98 and 2.02 Å (136° apart) and 2 Tl at 2.77 and 2.96 Å"}, "shortest_distances_of_other_pairs_Å": {"Cu–Co": 3.55, "Co–Co": 3.61, "Tl–Cu": 3.68, "Tl–Co": 3.71}, "lowest_mixture_of_other_formulas": [{"formula": "CoF2", "space_group": "P4_2/mnm", "share_of_atoms": 0.5, "formation_energy_eV_per_atom": -2.363, "structure_is_from": "the Materials Project"}, {"formula": "Tl2F5", "space_group": "P6_3mc", "share_of_atoms": 0.259, "formation_energy_eV_per_atom": -2.04, "structure_is_by_analogy": true}, {"formula": "TlCuF3", "space_group": "I4/mcm", "share_of_atoms": 0.185, "formation_energy_eV_per_atom": -1.922, "structure_is_from": "our own calculations"}, {"formula": "CuF2", "space_group": "P2_1/c", "share_of_atoms": 0.056, "formation_energy_eV_per_atom": -1.847, "structure_is_from": "the Materials Project"}], "energy_above_that_mixture_meV_per_atom": 51}, "notes_on_the_results": {"notes": ["The crystal's relaxation began in space group R-3m with 18 atoms in the primitive cell, and didn't keep that symmetry.", "Through its 6 F, Tl1 shares faces with 1 Cu and 2 Co, and corners with 3 Tl (Tl–F–Tl 103 to 105°) and 3 Co. Through its 6 F, Tl2 shares edges with 2 Cu and 4 Co, and corners with 3 Tl (Tl–F–Tl 103 to 105°). Through its 6 F, Cu shares a face with 1 Tl, edges with 2 Tl, and corners with 6 Co. Through its 6 F, Co1 shares corners with 3 Tl, 2 Cu and 4 Co (Co–F–Co 136 to 143°). Through their 6 F, Co2 and Co3 each share a face with 1 Tl, edges with 2 Tl, and corners with 2 Cu and 4 Co (Co–F–Co 136 to 143°).", "The magnetic order is undecided, since the order that was lowest in rougher runs has no final run on this structure.", "The pattern of the opposed spins is in doubt, since the order that was lowest in rougher runs seems to lack a change of structure by which the ground state gained.", "Occupations of the d shells' natural orbitals, out of 1 for each spin, with U = 2.3 eV on Co: Co2, majority 1.00 × 3, 0.99 × 2 and minority 0.99 × 2, 0.10, 0.08, 0.03; Co3, majority 1.00 × 3, 0.99 × 2 and minority 1.00, 0.32, 0.18, 0.15, 0.11; Co1, majority 1.00 × 3, 0.99 × 2 and minority 1.00, 0.30, 0.20, 0.12, 0.11.", "The electrons with a U may settle in several states, and this is the lowest that a search found in this cell. The orbitals with a U have less symmetry than the starting structure, and the atoms were free to follow.", "The crystal has moments on Cu, which has no U, and in our tests on such compounds the gap in r²SCAN+U was typically a third of HSE06's."]}, "run_times": {"relaxation_and_ground_state": ["The learned potential PET-OMat, first guess at the structure, which DFT may not use (18 atoms): 10 s on 4 vCPUs (Intel Xeon).", "Our DFT code, r²SCAN+U single point, 9 runs (18 atoms): from 12 s (4×4×4 k-mesh, light settings) to 74 s (4×4×4 k-mesh, spin-polarised, light settings) on 4 vCPUs (Intel Xeon), summing to 4.9 min.", "Our DFT code, r²SCAN+U single point, 73 runs (spin-polarised): from 12 s (18 atoms, 48 k-points, light settings) to 79 s (18 atoms, 4×4×4 k-mesh, light settings) on 16 vCPUs, summing to 44 min.", "Our DFT code, r²SCAN+U search for the lowest filling of the orbitals, 3 runs (spin-polarised, light settings): from 5.4 min (18 atoms, 2×2×2 k-mesh) to 22 min (18 atoms, 12 k-points) on 4 vCPUs (Intel Xeon), summing to 38 min.", "Our DFT code, r²SCAN+U relaxation, 16 runs: from 25 s (18 atoms, 5×5×5 k-mesh, 9 steps) to 17 min (36 atoms, 32 k-points, spin-polarised, 24 steps) on 16 vCPUs (Intel Xeon), summing to 55 min.", "Our DFT code, r²SCAN+U relaxation, unconverged (18 atoms, 5×5×5 k-mesh, spin-polarised, 31 steps): 14 min on 16 vCPUs (Intel Xeon).", "Our DFT code, r²SCAN+U single point with band energies, 4 runs (36 atoms, spin-polarised): from 77 s (24 k-points, bands at 12 k-points) to 7.7 min (90 k-points, bands at 146 k-points) on 16 vCPUs (Intel Xeon), summing to 14 min.", "Our DFT code, r²SCAN+U+SOC single point with band energies (36 atoms, 24 k-points, bands at 12 k-points): 3.8 min on 16 vCPUs (Intel Xeon).", "Together these used 38 vCPU-hours."]}}